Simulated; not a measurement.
{"formula": "Y2IrAuIn4", "space_group": "Amm2", "property": "plasma frequency and Fermi velocity", "method": {"name": "r²SCAN", "program": "The DFT code and BoltzTraP2 26.3.1", "known_error": "In our tests on 28 metals, its plasma frequencies missed the measured ones by 13% in the median and were mostly too high, most of all in the magnets Fe and FeSn, at 1.7 and 2.6 times the measured."}, "notes": ["BoltzTraP2 interpolated the bands from 228 irreducible k-points. The sums over the Fermi surface are at 300 K, without spin–orbit coupling. The plasma frequency is Drude's, unscreened. All electrons are taken to have one mean free path λ, which isn't calculated. Correlations that make electrons heavier are left out."], "structure": {"cell": {"a": 7.554, "b": 4.447, "c": 10.605}, "sites": [["Y", "2a", 0, 0, 0], ["Y", "2b", 0.5, 0, 0.1488], ["Ir", "2a", 0, 0, 0.2863], ["Au", "2b", 0.5, 0, 0.8615], ["In", "4c", 0.1954, 0, 0.7106], ["In", "4c", 0.2945, 0, 0.4373]], "relaxed_in": "r²SCAN", "starting_structure": "a calculated one from the Open Quantum Materials Database"}, "values": {"plasma_frequency_eV": 3.63, "rms_fermi_velocity_1e5_m_per_s": 5.72, "resistivity_times_mean_free_path_1e-16_ohm_m2": 22.7, "lowest_plasma_frequency_eV": 2.69, "highest_plasma_frequency_eV": 4.52, "resistivity_times_mean_free_path_along_best_axis_1e-16_ohm_m2": 14.7, "resistivity_times_mean_free_path_along_worst_axis_1e-16_ohm_m2": 39.8}, "ground_state": {"method": "r²SCAN", "program": "dft", "energy_above_hull_meV_per_atom": 20, "magnetic_order": "none"}, "notes_on_the_results": {"notes": ["The plasma frequency is 4.52 eV along b, 3.43 along c and 2.69 along a, with a root mean square of 3.63. On their own k-mesh, these sums have 0.34 states per eV and atom at the Fermi level.", "The resistivity times λ is 14.7 × 10⁻¹⁶ Ω m² along b, 25.5 along c and 39.8 along a, with a harmonic mean of 22.7."]}, "run_times": {"this_property": ["r²SCAN single point with band energies (8 atoms, 240 k-points, bands at 90 k-points): 36 s on 4 vCPUs (AMD EPYC).", "r²SCAN single point with band energies, 2 runs (8 atoms, 240 k-points): 17 s (bands at 228 k-points) and 25 s (bands at 320 k-points) on 16 vCPUs (AMD EPYC).", "BoltzTraP2, band interpolation and Boltzmann transport, 2 runs (8 atoms, 5 bands): 4 s (90 irreducible k-points) and 4 s (228 irreducible k-points) on 4 vCPUs (AMD EPYC).", "Together these used 14 vCPU-minutes."]}}